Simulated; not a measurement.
{"formula": "TaNi6Al", "space_group": "P6_3/mmc", "property": "optical response and colour of a metal", "method": {"name": "r²SCAN", "program": "dft", "known_error": "In our tests on 21 metals, its reflectance near 633 nm missed the measured one by 4 percentage points in the median, but by 19 to 28 in copper, TiN and AuAl₂, and in an earlier test by 38 in VN."}, "notes": ["The spectrum is that of independent particles, without local fields or spin–orbit coupling. The free electrons' damping isn't calculated, but taken as 0.1 eV. The transitions between bands are smeared by 0.1 eV, and their lifetimes, which would smooth peaks and dips, are left out.", "A reflectance is a flat surface's at normal incidence, and the colour is that of its mirror reflection in daylight. They and ε are means over polarisations. The film is free-standing and has that mean ε, and the sunlight is AM1.5G. The sphere is far smaller than the wavelength, and a value for a range is a mean over photon energy.", "The lowest plasmon is taken as the first energy at which ε₁ rises through zero with an ε₂ under 2, or under 5 if that zero is sharp. The strongest peak of energy loss can lie far higher. Over 8 eV ε₁ often grazes zero, so the plasmon can be many eV wide, and another zero could have counted. Its energy hasn't been tested against measurement."], "values": {"unscreened_plasma_energy_of_free_electrons_eV": 2.09, "least_unscreened_plasma_energy_over_polarisations_eV": 2.03, "polarisation_of_plasmon_and_onset": "none, as they are those of the mean ε", "lowest_plasmon_eV": 16.65, "interband_onset_eV": null, "reflectance_percent": {"450 nm": 61, "550 nm": 61, "633 nm": 61, "650 nm": 61}, "permittivity_at_633_nm": {"ε1": 5.0, "ε2": 36}, "interband_ε2": {"0.5 eV": 43, "0.75 eV": 37, "1 eV": 45, "1.25 eV": 42, "1.5 eV": 43, "2 eV": 35, "3 eV": 21, "5 eV": 9.4}, "colour_CIELAB": {"L*": 82, "a*": 1, "b*": 0, "C*": 1}, "sunlight_absorbed_by_an_opaque_piece_percent": 39, "daylight_through_a_10_nm_film_percent": 13, "width_of_hyperbolic_range_eV": 0.0, "absorption_of_a_small_sphere_in_water_um2_per_um3": {"400 to 700 nm": 9.8, "700 to 1350 nm": 2.8}, "mean_interband_ε2_from_800_to_2500_nm": 41}, "structure": {"cell": {"a": 5.071, "c": 8.221}, "sites": [["Ta", "2a", 0, 0, 0], ["Ni", "6g", 0.5, 0, 0], ["Ni", "6h", 0.8265, 0.653, 0.25], ["Al", "2c", "1/3", "2/3", 0.25]], "relaxed_in": "r²SCAN", "starting_structure": "a calculated one from the Materials Project"}, "ground_state": {"method": "r²SCAN", "program": "dft", "energy_above_hull_meV_per_atom": 9, "magnetic_order": "none"}, "notes_on_the_results": {"notes": ["The free electrons' plasma energy is 2.09 eV (2.0 across c and 2.2 along c). The mean ε₁ first rises through zero at 0.20 eV, but with an ε₂ of 94 that is too damped to count as a plasmon. The lowest zero that is sharp, or has little loss, is the plasmon at 16.65 eV.", "Up to 8 eV, the mean ε₂ of the transitions between bands has a local peak of 45 at 1.0 eV. It is already over 1 at 0.3 eV, the lowest energy that is looked at, so no onset is given. A clear window, in which it stays under 1 just above the plasmon, is looked for only where the plasmon lies under 5 eV.", "At 633 nm, by axis, ε is 9.6 + 39i across c and −4.2 + 29i along c.", "The absorption of a small sphere of it in water has no strong, clear peak between 0.5 and 5 eV, but rises to 57 μm² per μm³ by 5 eV. The sphere's plasmon needs ε₁ near −3.5 and a small ε₂.", "From 1.65 eV to 2.20 eV, ε₁ is negative for one polarisation and positive for another, and that is the widest of several such stretches. But to count as hyperbolic it has to be larger in size than ε₂ in both, and no such range is 0.05 eV wide. Within that stretch it comes nearest at 1.80 eV, where ε is 12 + 33i across c and −6.1 + 37i along c.", "The remaining notes are on the crystal's structure and ground state.", "The crystal lies 9 meV per atom above another structure of this formula, one built by analogy with a form of TaNi₆Ga, in space group P4/mmm."]}, "run_times": {"this_property": ["r²SCAN single point with independent-particle optics (16 atoms, 486 k-points, 255 bands, k·p interpolation between the k-points): 7.2 min on 4 vCPUs (Intel Xeon)."]}}